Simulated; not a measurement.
{"formula": "Ba3CeFe2O8", "space_group": "P-3m1", "property": "magnetic ordering temperature, exchange couplings and magnons", "method": {"name": "r²SCAN+U (U = 1 eV on Ce and 2.5 eV on Fe) fit to collinear orders' energies, with a classical Monte Carlo", "program": "The DFT code and UppASD 6.0.2", "known_error": "On oxides and fluorides with a U it was mostly too low, and came within a quarter of the measured ordering temperature for 7 of 9 in our first test but only 1 of 11 in a second, where it gave 0.1 to 2 times the measured one, and it was far too high for a ferromagnetic iodide."}, "notes": ["The couplings are from the energies of collinear orders, with the relaxed crystal held. 13 runs were made, in cells of up to 28 atoms. The k-meshes have 18 to 36 points.", "The magnons are from linear spin-wave theory without anisotropy.", "The Curie–Weiss temperature is much rougher than an ordering temperature, and can have the wrong sign where couplings compete.", "A coupling's neighbours are the number of such pairs that an atom of its first site has, on average.", "With the same couplings, quantum spins S would have mean-field and Curie–Weiss temperatures (S + 1)/S times as large as these classical ones.", "With a U the couplings and magnons may still be too strong. Classical spins order too low, which can hide that in the temperature.", "The remaining notes are on the crystal's structure and ground state.", "In our tests on oxides, the gap in r²SCAN with a U missed measured ones by 0.5 eV on average, and was about as often too wide as too narrow.", "r²SCAN+U can choose the wrong magnetic order, or give one to a crystal that really has none."], "values": {"neel_temperature_K": 12, "mean_field_temperature_K": 19, "curie_weiss_temperature_K": 9.8, "model_keeps_the_order": true, "magnon_bandwidth_meV": 4.0, "fastest_magnon_speed_km_per_s": 0.73, "slowest_magnon_speed_km_per_s": 0.35, "mean_spins_with_what_they_induce_μB": {"Fe": 5.0}, "chief_couplings": [{"pair": "Fe–Fe", "distance_Å": 4.71, "neighbours": 3, "spins": "67% opposed", "J_meV": -0.42}, {"pair": "Fe–Fe", "distance_Å": 5.61, "neighbours": 3, "spins": "67% opposed", "J_meV": 0.36}, {"pair": "Fe–Fe", "distance_Å": 6.01, "neighbours": 6, "spins": "67% opposed", "J_meV": -0.25}, {"pair": "Fe–Fe", "distance_Å": 7.59, "neighbours": 2, "spins": "parallel", "J_meV": 0.13}, {"pair": "Fe–Fe", "distance_Å": 7.64, "neighbours": 3, "spins": "parallel", "J_meV": -0.01}, {"pair": "Fe–Fe", "distance_Å": 8.22, "neighbours": 3, "spins": "parallel", "J_meV": 1.34}]}, "structure": {"cell": {"a": 6.012, "c": 7.585}, "sites": [["Ba", "1a", 0, 0, 0], ["Ba", "2d", "1/3", "2/3", 0.34], ["Ce", "1b", 0, 0, 0.5], ["Fe", "2d", "1/3", "2/3", 0.7904], ["O", "2d", "1/3", "2/3", 0.0266], ["O", "6i", 0.1687, 0.8313, 0.6814]], "relaxed_in": "r²SCAN+U (U = 1 eV on Ce and 2.5 eV on Fe)", "starting_structure": "a calculated one from the Alexandria database"}, "ground_state": {"method": "r²SCAN+U", "program": "dft", "energy_above_hull_meV_per_atom": 67, "magnetic_order": "antiferromagnetic"}, "notes_on_the_results": {"notes": ["They are fitted to E = −Σ J e·e over pairs of unit vectors, so a positive J favours parallel spins. There are 6 couplings, out to 8.2 Å, which take in those of longer bonds. The fit misses the energies by 0.02 meV per spin, where those energies span 6.5 meV per spin.", "All of one atom's couplings add up to: Fe +4.78 meV. In such a sum each counts as positive where it favours this order. In the model, parallel spins lie 1.1 meV per spin above this order, with the structure held.", "In the model this order is stable against every small turn, so no spiral, canting or other order lies lower."]}, "run_times": {"this_property": ["r²SCAN+U single point, 10 runs (spin-polarised): from 26 s (14 atoms, 36 k-points) to 2.2 min (28 atoms, 36 k-points) on 4 vCPUs (Intel Xeon), summing to 12 min.", "r²SCAN+U single point, 3 runs (28 atoms, 24 k-points, spin-polarised): 17 to 28 s each on 16 vCPUs (Intel Xeon), summing to 63 s.", "UppASD, classical Heisenberg Monte Carlo temperature scan with the model's ground state and spin waves (4 spins and 40 couplings per cell, supercells of some thousands of spins): 15 s on 16 vCPUs (Intel Xeon).", "Together these used 69 vCPU-minutes."]}}